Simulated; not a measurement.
{"formula": "Ba3Sc4O9", "space_group": "R-3", "property": "electronic permittivity and Born charges", "method": {"name": "HSE06 perturbation theory, with the ions held, on the structure from r²SCAN", "program": "dft", "known_error": "In our tests of HSE06 on 19 crystals without moments, the electronic permittivity was typically 2% from the measured one, and at worst 35% too low."}, "notes": ["Those differ slightly, which adds to the error of any difference between the runs, and can by itself fail a check.", "The indices and the reflectance, at normal incidence, hold well below the gap and above the vibrations, and the polarisability is by Clausius and Mossotti's relation. A single permittivity is a mean over directions, and the single index and the reflectance follow from the mean electronic permittivity. The principal indices are listed lowest first, and the birefringence is their spread.", "Tensors have x along a and y in the plane of a and b, and a Born tensor is that of the atom at its site's listed position, with a row for each direction of the field. An element's sites are numbered in the structure's order.", "The structure's stability wasn't tested in HSE06.", "The remaining notes are on the crystal's structure and ground state.", "The gap in r²SCAN is typically 20 to 30% too narrow, by our tests."], "caution": "Some of these results are doubtful; see the notes after them.", "values": {"electronic_permittivity": 4.04, "refractive_index": 2.01, "principal_refractive_indices": [1.997, 1.997, 2.039], "birefringence": 0.042, "reflectance_below_the_gap": 0.113, "electronic_polarisability_Å3_per_formula_unit": 27.7, "electronic_permittivity_tensor": [[3.99, 0, 0], [0, 3.99, 0], [0, 0, 4.16]], "born_charges_e": [{"site": "Ba1", "mean": 2.78, "tensor": [[2.89, -0.01, 0], [0.01, 2.89, 0], [0, 0, 2.56]]}, {"site": "Ba2", "mean": 2.71, "tensor": [[2.83, 0, 0], [0, 2.83, 0], [0, 0, 2.47]]}, {"site": "Sc1", "mean": 3.48, "tensor": [[3.31, -0.01, 0], [0.01, 3.31, 0], [0, 0, 3.83]]}, {"site": "Sc2", "mean": 3.99, "tensor": [[3.78, 0.01, 0], [-0.01, 3.78, 0], [0, 0, 4.41]]}, {"site": "O1", "mean": -2.67, "tensor": [[-2.02, 0.01, 0.02], [0, -3.25, -0.47], [0, -0.57, -2.74]]}, {"site": "O2", "mean": -2.52, "tensor": [[-2.76, -0.51, 0.5], [-0.51, -2.18, 0.2], [0.42, 0.14, -2.63]]}]}, "structure": {"cell": {"a": 5.791, "c": 23.806}, "sites": [["Ba", "3a", 0, 0, 0], ["Ba", "6c", 0, 0, 0.4213], ["Sc", "6c", 0, 0, 0.1577], ["Sc", "6c", 0, 0, 0.2821], ["O", "9e", 0.5, 0, 0], ["O", "18f", 0.011, 0.4824, 0.4438]], "relaxed_in": "r²SCAN", "starting_structure": "a guess, made by putting other elements into another crystal's structure, and relaxing or resizing it with learned potentials"}, "ground_state": {"method": "r²SCAN", "program": "dft", "energy_above_hull_meV_per_atom": 0, "magnetic_order": "none"}, "notes_on_the_results": {"notes": ["The field's k-mesh was a little too coarse. So HSE06's response is corrected by two thirds of the change that r²SCAN shows from that mesh to a converged one, since HSE06's electronic permittivity changed by about that share in our tests. Uncorrected, the mean electronic permittivity is 4.02."]}, "run_times": {"this_property": ["HSE06 single point (16 atoms, 16 k-points): 8 s on 16 vCPUs (AMD EPYC).", "HSE06 DFPT permittivity and Born charges with their ground state (16 atoms, 16 k-points): 5.2 min on 16 vCPUs (AMD EPYC).", "r²SCAN DFPT permittivity and Born charges with their ground state (16 atoms, 16 k-points): 80 s on 4 vCPUs (AMD EPYC).", "r²SCAN DFPT permittivity and Born charges with their ground state (16 atoms, 49 k-points, further k-points of its own for the field's response): 16 s on 16 vCPUs (AMD EPYC).", "Together these used 94 vCPU-minutes."]}}